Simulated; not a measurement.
{"formula": "LaY2Sb2", "space_group": "P4/mbm", "property": "altermagnetism and spin splitting", "method": {"name": "r²SCAN+rVV10", "program": "dft", "known_error": "Its classing of a given order agreed with a second analysis for all 137 antiferromagnets in our tests, so it is as sure as the calculated order and structure."}, "notes": ["The values leave out spin–orbit coupling.", "The remaining notes are on the crystal's structure and ground state.", "r²SCAN+rVV10 can give a metal moments that are too large, or that the real one lacks, and can choose the wrong order."], "values": {"is_altermagnet": false, "largest_spin_moment_within_a_sphere_μB": 0.19, "best_other_order_less_best_altermagnet_meV_per_magnetic_atom": -9.8}, "structure": {"cell": {"a": 8.476, "c": 4.081}, "sites": [["La", "2a", 0, 0, 0], ["Y", "4h", 0.1513, 0.6513, 0.5], ["Sb", "4g", 0.3532, 0.8532, 0]], "relaxed_in": "r²SCAN+rVV10", "starting_structure": "a calculated one from the Alexandria database"}, "ground_state": {"method": "r²SCAN+rVV10", "program": "dft", "energy_above_hull_meV_per_atom": 77, "magnetic_order": "antiferromagnetic"}, "notes_on_the_results": {"notes": ["In the calculated order, spins are parallel out to 3.63 Å, and opposed in all of the Y–Y pairs at 4.08 Å and in none at 4.56 Å. The real crystal's pattern can be another.", "It isn't an altermagnet, since a translation takes one spin's atoms to the other's, which makes the two spins' bands the same at every k-point. Of the orders that were searched, the best altermagnet lies 9.8 meV per Y higher. That compares the best order of each sort on the structure and k-points of the search's rougher runs, and so leaves out what each gains by relaxing."]}}